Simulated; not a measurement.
{"material": "amorphous SiO₂/largely crystalline HfO₂ with an oxide layer of 50% Nb and 50% Tm", "family": "dipole layers between amorphous silica and largely crystalline hafnia", "design": {"dopant": "Tm", "codopant": "Nb", "share": 50}, "added_cations_1e14_per_cm2": {"Nb": 3.63, "Tm": 3.63}, "method": "Learned potentials made this structure. NEP89 quenched the two films, and PET-MAD relaxed them, and then, with every mass set to 25 u, melted the middle of the stack at 5000 K, held it at 3200 K for 4.5 ps, cooled it to 1400 K in 9 ps and then to 100 K, and relaxed it. r²SCAN in our DFT code at 500 eV (PAW, Γ point, dipole correction) then relaxed it for up to 12 steps, towards 0.12 eV/Å. Atoms tagged 0 stayed where the potentials put them, and those tagged 2 moved as one body. The undoped stacks' and crystalline oxides' values were calculated beforehand in our DFT code, with the same PAW files. A threshold shift is the vacuum step of a blank, which is the same stack with a layer of HfO₂, less this stack's. The learned potential is poor for open 4f shells, so it melted Lu in place of Tm, and only the DFT relaxation tells the two apart. There Tm is trivalent, with its 4f electrons held in the core, so their levels are left out of the gap.", "check_against_measurements": "This method missed its check: for six elements, differences between mean shifts were 0.32 V off, where 0.25 was allowed and predicting no change gives 0.44. That supports a large change's direction, and not its size. The other quantities are unchecked. No measured shift was compared for Nb. No measured shift was compared for Tm.", "limits": "There is no silicon channel, gate metal or fixed charge, and the layer was put at the interface by hand. The potentials have no explicit long-range electrostatics. PET-MAD's energies favour large dipoles more than r²SCAN's do, so it probably exaggerates differences between layers. The slab's free faces can set its gap. The melt's height is fixed by an assumed volume for each oxide, which the added thickness mostly repeats.", "note": "This is one small glass. Its step scatters from glass to glass by 0.6 to 1.2 V, depending on the layer, so only the mean of many is a prediction. A state's shares are as our DFT code divides it among the atoms, and another division would give other shares.", "caution": "Some of these results are doubtful; see the notes after them.", "zero_of_the_shifts": "The blank only adds HfO₂ to HfO₂, which should shift nothing, yet its vacuum step lies 0.26 ± 0.05 V from that of the stack with no layer, for an unknown cause. So the zero of these shifts is unsure by about that much, and those from the blank were mostly more negative than the measured ones. This layer's mean shift is negative from the blank and positive from the stack with no layer, so the calculation doesn't show which way it moves a threshold.", "threshold_shift_of_all_cells_V": {"mean": -0.153, "standard_error": 0.073, "cells": 128, "mean_from_the_stack_with_no_layer": 0.112}, "r2SCAN": {"vacuum_step_hafnia_less_silica_eV": -1.002, "slab_gap_eV": 3.435, "highest_filled_state_shares": {"O": 0.95, "Si": 0.0, "Hf": 0.05, "Nb": 0.0, "Tm": 0.0}, "lowest_empty_state_shares": {"O": 0.32, "Si": 0.01, "Hf": 0.03, "Nb": 0.63, "Tm": 0.01}, "threshold_shift_V": -0.638, "largest_force_left_eV_per_angstrom": 0.076, "dopants": {"Nb": {"effective_coordination_number": 5.04, "oxygen_bond_angstrom": 1.944, "share_of_its_oxygens_on_Si": 0.37, "share_of_its_oxygens_on_Hf": 0.47}, "Tm": {"effective_coordination_number": 5.26, "oxygen_bond_angstrom": 2.211, "share_of_its_oxygens_on_Si": 0.43, "share_of_its_oxygens_on_Hf": 0.52}}, "Si_O_Si_bridges": 38, "oxygens_on_one_Si": 20, "O_O_bonds": 0}, "HSE06_on_that_structure": {"vacuum_step_hafnia_less_silica_eV": -1.108, "slab_gap_eV": 4.557}, "structure_from_the_learned_potentials": {"cell_angstrom": [10.5, 10.5, 29.0], "elements": "O O Si O Si O Si O O O O Si O Si O O Si O O O O O O Si O O O O Si O O O Si Si Si O O Si O O Si O Si O O Si Si O O Si O Si Si O Si Si O O O O O O O O O O O Si O O Si Si O O Hf Hf O O O Hf Hf O O O O Hf Hf O Hf O Hf Hf O O O O O O O Hf Hf O O O O O O O O O Hf Hf O O O Hf Hf O O Hf O Hf O O O O Hf O Hf Hf O Hf Hf O O O O O Hf O Hf O O O O O O O O O Nb O O O O O Nb Tm Nb O Nb O Tm O O Tm Tm O", "tags": "000011001110110101010000001100001000010110110011101011110100011001001010111221221112122122212111212211112111122112121222212221112221122212121221111111111111111111111111", "positions_angstrom": [[2.664, 7.051, 7.329], [5.564, 3.476, 7.801], [6.219, 0.589, 6.831], [2.446, 10.055, 8.741], [5.128, 3.742, 11.745], [7.99, 1.848, 10.318], [6.163, 3.412, 6.3], [1.375, 8.033, 5.297], [4.976, 5.39, 11.803], [6.742, 6.512, 9.939], [9.855, 8.351, 11.558], [8.824, 4.387, 7.118], [6.741, 3.476, 12.025], [8.828, 8.44, 16.408], [7.292, 1.156, 7.943], [0.538, 5.764, 11.196], [5.41, 6.345, 5.807], [4.178, 6.972, 9.749], [6.736, 7.254, 5.498], [0.12, 10.245, 9.903], [0.376, 8.959, 7.548], [8.032, 5.595, 7.798], [9.531, 3.603, 8.359], [0.558, 3.048, 8.381], [3.46, 4.846, 8.379], [6.916, 9.828, 6.096], [4.005, 9.268, 13.27], [5.724, 0.397, 10.064], [0.179, 8.973, 5.95], [4.008, 6.889, 5.113], [3.392, 2.081, 8.401], [5.607, 4.732, 5.483], [0.649, 4.13, 11.314], [7.649, 8.38, 6.288], [3.836, 6.4, 8.256], [9.908, 4.815, 5.978], [5.872, 1.86, 5.834], [9.476, 9.863, 10.996], [5.21, 6.528, 7.405], [1.225, 7.892, 9.793], [6.891, 3.358, 18.588], [7.77, 8.082, 7.899], [5.392, 6.656, 10.826], [9.322, 6.802, 9.589], [9.162, 8.438, 5.651], [3.307, 0.58, 7.778], [7.909, 6.785, 8.849], [6.215, 0.856, 13.134], [8.149, 2.567, 17.899], [0.934, 4.253, 5.872], [1.733, 3.833, 12.487], [4.21, 3.451, 8.665], [7.207, 0.662, 9.533], [5.57, 7.764, 11.98], [1.051, 9.294, 8.971], [2.907, 9.802, 14.365], [0.987, 2.714, 5.251], [4.66, 3.381, 10.239], [1.383, 4.032, 7.402], [1.86, 5.415, 5.239], [4.829, 0.07, 7.527], [1.037, 3.316, 9.929], [0.654, 7.004, 16.194], [2.594, 0.757, 6.324], [7.766, 3.491, 6.319], [8.489, 6.814, 16.376], [0.278, 0.039, 5.443], [2.464, 6.873, 5.709], [8.048, 9.835, 10.157], [0.528, 1.597, 7.632], [0.003, 7.175, 10.6], [1.073, 1.298, 6.102], [8.558, 2.057, 13.97], [4.358, 2.983, 12.939], [6.366, 7.052, 17.462], [2.479, 8.808, 23.467], [1.008, 8.812, 22.073], [6.39, 4.553, 17.621], [8.979, 8.82, 21.866], [2.481, 1.807, 23.466], [9.105, 8.854, 19.676], [7.541, 3.941, 19.923], [4.758, 7.047, 20.241], [1.333, 0.06, 23.887], [10.27, 3.667, 20.186], [2.48, 5.305, 23.464], [10.396, 3.558, 22.351], [9.345, 0.456, 12.194], [7.733, 5.31, 23.451], [3.778, 7.057, 23.836], [5.143, 7.059, 22.361], [4.105, 1.916, 19.644], [3.776, 0.058, 23.842], [4.46, 5.994, 17.756], [2.941, 8.478, 15.398], [0.382, 5.062, 14.359], [8.98, 1.809, 21.869], [7.642, 7.012, 19.089], [1.011, 5.307, 22.068], [5.14, 0.059, 22.363], [3.882, 5.29, 19.605], [9.862, 5.16, 18.091], [4.863, 0.024, 20.19], [10.034, 7.113, 20.262], [3.725, 8.813, 21.88], [3.543, 3.106, 15.789], [7.791, 10.383, 19.105], [0.804, 2.05, 18.242], [4.905, 3.665, 20.301], [6.255, 8.81, 22.067], [5.144, 3.558, 22.36], [5.121, 1.832, 14.463], [2.007, 5.602, 19.492], [6.257, 1.807, 22.074], [5.254, 8.715, 18.133], [10.398, 7.059, 22.349], [3.934, 8.777, 19.697], [9.03, 7.062, 23.819], [6.587, 0.057, 23.885], [7.732, 8.81, 23.452], [8.983, 5.311, 21.866], [1.46, 8.639, 16.928], [1.333, 3.559, 23.887], [9.028, 0.062, 23.829], [3.729, 1.806, 21.88], [3.665, 0.795, 17.979], [1.083, 4.076, 18.626], [6.457, 1.07, 16.132], [7.734, 1.808, 23.456], [10.395, 0.062, 22.354], [3.777, 3.554, 23.836], [6.246, 0.019, 17.868], [8.842, 5.499, 19.795], [6.257, 5.31, 22.066], [6.588, 3.562, 23.882], [1.335, 7.056, 23.882], [2.296, 8.587, 18.696], [9.028, 3.56, 23.822], [2.26, 1.674, 16.785], [3.729, 5.305, 21.88], [4.829, 4.696, 16.082], [1.011, 1.81, 22.071], [6.589, 7.061, 23.88], [5.896, 2.035, 18.683], [1.27, 2.28, 14.87], [3.404, 5.371, 14.624], [3.603, 0.608, 15.098], [1.536, 10.077, 13.631], [9.689, 3.536, 11.791], [10.268, 10.374, 20.204], [8.066, 2.367, 15.855], [7.293, 8.91, 16.838], [1.216, 4.317, 16.577], [9.348, 1.188, 16.22], [8.771, 4.119, 15.754], [9.839, 8.741, 17.725], [10.097, 5.46, 16.125], [4.369, 7.2, 14.006], [8.268, 2.369, 12.106], [6.138, 3.446, 15.162], [1.899, 3.984, 14.42], [9.443, 9.095, 15.115], [9.465, 1.7, 19.462], [3.06, 3.363, 18.617], [1.289, 10.488, 16.343], [10.289, 0.396, 14.395], [5.492, 9.906, 11.865], [5.689, 6.548, 15.527]]}, "structure_after_r2SCAN": {"cell_angstrom": [10.5, 10.5, 29.0], "elements": "O O Si O Si O Si O O O O Si O Si O O Si O O O O O O Si O O O O Si O O O Si Si Si O O Si O O Si O Si O O Si Si O O Si O Si Si O Si Si O O O O O O O O O O O Si O O Si Si O O Hf Hf O O O Hf Hf O O O O Hf Hf O Hf O Hf Hf O O O O O O O Hf Hf O O O O O O O O O Hf Hf O O O Hf Hf O O Hf O Hf O O O O Hf O Hf Hf O Hf Hf O O O O O Hf O Hf O O O O O O O O O Nb O O O O O Nb Tm Nb O Nb O Tm O O Tm Tm O", "tags": "000011001110110101010000001100001000010110110011101011110100011001001010111221221112122122212111212211112111122112121222212221112221122212121221111111111111111111111111", "positions_angstrom": [[2.664, 7.051, 7.329], [5.564, 3.476, 7.801], [6.219, 0.589, 6.831], [2.446, 10.055, 8.741], [5.188, 3.959, 11.653], [8.043, 1.958, 10.249], [6.163, 3.412, 6.3], [1.375, 8.033, 5.297], [4.937, 5.578, 11.708], [6.734, 6.564, 9.906], [9.846, 8.418, 11.549], [8.824, 4.387, 7.118], [6.82, 3.806, 11.845], [9.018, 8.869, 16.121], [7.292, 1.156, 7.943], [0.571, 5.831, 11.129], [5.41, 6.345, 5.807], [4.15, 7.082, 9.691], [6.736, 7.254, 5.498], [0.051, 10.286, 9.836], [0.376, 8.959, 7.548], [8.032, 5.595, 7.798], [9.531, 3.603, 8.359], [0.558, 3.048, 8.381], [3.46, 4.846, 8.379], [6.916, 9.828, 6.096], [4.45, 9.773, 13.244], [5.742, 0.562, 10.084], [0.179, 8.973, 5.95], [4.008, 6.889, 5.113], [3.392, 2.081, 8.401], [5.607, 4.732, 5.483], [0.683, 4.203, 11.247], [7.649, 8.38, 6.288], [3.836, 6.4, 8.256], [9.908, 4.815, 5.978], [5.872, 1.86, 5.834], [9.489, 9.94, 11.013], [5.21, 6.528, 7.405], [1.226, 7.96, 9.807], [7.09, 3.904, 18.335], [7.77, 8.082, 7.899], [5.377, 6.815, 10.739], [9.318, 6.855, 9.588], [9.162, 8.438, 5.651], [3.307, 0.58, 7.778], [7.921, 6.791, 8.839], [6.594, 1.388, 12.939], [8.348, 3.111, 17.644], [0.934, 4.253, 5.872], [1.84, 3.967, 12.358], [4.21, 3.451, 8.665], [7.224, 0.775, 9.528], [5.564, 7.974, 11.833], [1.036, 9.333, 8.964], [3.19, 10.225, 14.195], [0.987, 2.714, 5.251], [4.676, 3.442, 10.221], [1.383, 4.032, 7.402], [1.86, 5.415, 5.239], [4.829, 0.07, 7.527], [1.084, 3.341, 9.895], [0.803, 7.468, 15.811], [2.594, 0.757, 6.324], [7.766, 3.491, 6.319], [8.652, 7.25, 16.061], [0.278, 0.039, 5.443], [2.464, 6.873, 5.709], [7.972, 9.926, 10.283], [0.528, 1.597, 7.632], [0.001, 7.237, 10.592], [1.073, 1.298, 6.102], [8.882, 2.389, 13.837], [4.465, 3.235, 12.889], [6.576, 7.494, 17.189], [2.739, 9.359, 23.137], [1.269, 9.362, 21.743], [6.642, 5.139, 17.383], [9.24, 9.37, 21.536], [2.741, 2.358, 23.136], [9.36, 9.375, 19.374], [7.798, 4.442, 19.661], [4.957, 7.594, 19.908], [1.593, 0.611, 23.557], [10.52, 4.206, 19.871], [2.74, 5.856, 23.134], [10.657, 4.109, 22.021], [9.391, 0.569, 12.159], [7.994, 5.861, 23.121], [4.038, 7.608, 23.506], [5.403, 7.61, 22.031], [4.354, 2.439, 19.371], [4.037, 0.609, 23.512], [4.622, 6.442, 17.463], [3.139, 8.861, 15.163], [0.591, 5.458, 14.053], [9.24, 2.36, 21.539], [7.862, 7.517, 18.807], [1.272, 5.858, 21.738], [5.401, 0.61, 22.033], [4.068, 5.822, 19.326], [10.084, 5.658, 17.755], [5.207, 0.552, 19.87], [10.279, 7.635, 19.937], [3.986, 9.364, 21.55], [3.78, 3.467, 15.626], [8.038, 10.896, 18.845], [1.001, 2.55, 17.955], [5.18, 4.216, 19.964], [6.515, 9.361, 21.737], [5.404, 4.109, 22.03], [5.337, 2.193, 14.379], [2.194, 6.107, 19.166], [6.518, 2.358, 21.744], [5.453, 9.188, 17.828], [10.659, 7.61, 22.019], [4.147, 9.337, 19.371], [9.29, 7.613, 23.489], [6.847, 0.608, 23.555], [7.992, 9.361, 23.122], [9.243, 5.862, 21.536], [1.64, 9.011, 16.687], [1.593, 4.11, 23.557], [9.289, 0.613, 23.499], [3.989, 2.357, 21.55], [3.811, 1.179, 17.849], [1.306, 4.578, 18.294], [6.699, 1.442, 15.895], [7.995, 2.359, 23.126], [10.655, 0.613, 22.024], [4.037, 4.105, 23.506], [6.477, 0.463, 17.662], [9.09, 6.022, 19.469], [6.518, 5.861, 21.736], [6.848, 4.113, 23.552], [1.596, 7.607, 23.552], [2.5, 8.987, 18.436], [9.288, 4.111, 23.492], [2.456, 2.046, 16.583], [3.989, 5.856, 21.55], [5.023, 5.111, 15.871], [1.271, 2.361, 21.741], [6.849, 7.612, 23.55], [6.086, 2.578, 18.319], [1.464, 2.637, 14.749], [3.583, 5.707, 14.417], [3.82, 0.99, 15.039], [1.858, 10.502, 13.394], [9.721, 3.629, 11.676], [10.521, 10.898, 19.878], [8.324, 2.746, 15.659], [7.51, 9.357, 16.6], [1.448, 4.811, 16.253], [9.552, 1.542, 16.112], [8.981, 4.527, 15.464], [10.048, 9.16, 17.421], [10.264, 5.908, 15.772], [4.475, 7.574, 13.826], [8.213, 2.54, 12.041], [6.346, 3.816, 15.023], [2.093, 4.335, 14.248], [9.586, 9.52, 14.808], [9.676, 2.235, 19.176], [3.265, 3.842, 18.371], [1.478, 10.854, 16.118], [10.56, 0.797, 14.216], [6.033, 10.106, 11.872], [5.87, 6.946, 15.26]]}, "notes_on_the_results": {"known_limit": "Where our DFT code holds a lanthanide's 4f shell in the core, it uses pslibrary's PAW files with an added f projector. That projector was set by agreement with VASP, so a repeat in VASP isn't wholly independent. "}, "run_times": ["melt and quench of 2 cells with the learned potential PET-MAD, 64 runs (168 atoms): 2,195 to 6,364 s each on 4 vCPUs (AMD EPYC, Intel Xeon).", "r²SCAN relaxation in our DFT code, 128 runs (168 atoms): 156 to 834 s each on 16 vCPUs (AMD EPYC, Intel Xeon).", "HSE06 single point in our DFT code, 4 runs (168 atoms): 662 to 961 s each on 16 vCPUs (AMD EPYC)."]}